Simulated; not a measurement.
{"formula": "Tl2NpF6", "space_group": "P4_2/mnm", "property": "magnetic ground state among collinear orders", "method": {"name": "r²SCAN+U (U = 1 eV on Np)", "program": "dft", "known_error": "Our tests don't give its error for the magnetic order of a compound of Np or Pu, and it can choose the wrong order, or give one to a crystal that really has none."}, "notes": ["The moments are spins alone, and a site's is that within a sphere whose radius is about 0.4 of its atom's shortest bond.", "The values with spin–orbit coupling rest on a further run, with no atom moved and the spins started along c. All the others leave it out. A small change in an actinide's spin doesn't show that the coupling matters little.", "The moments on neptunium are the spins alone, without the orbital moment, which opposes the spin and is usually as large or larger. The real moments on neptunium, and their order, may be quite different, or they may vanish.", "With spin–orbit coupling a gap in r²SCAN+U is usually too narrow, so it needn't be nearer the real one than the gap without."], "caution": "Some of these results are doubtful; see the notes after them.", "values": {"magnetic_order": "ferromagnetic", "kind_of_order_is_decided_in_this_method": false, "net_moment_μB_per_formula_unit": 3.0, "magnetisation_T": 0.17, "site_moments_μB": {"Np": 2.58}, "with_spin_orbit": {"sizes_of_spin_moments_μB": {"Np": 2.46}, "net_spin_moment_μB_per_formula_unit": 2.87}, "without_it_on_the_same_k_points": {"sizes_of_spin_moments_μB": {"Np": 2.58}, "net_spin_moment_μB_per_formula_unit": 3.0}}, "structure": {"cell": {"a": 5.804, "c": 12.319}, "sites": [["Tl", "4e", 0, 0, 0.3363], ["Np", "2a", 0, 0, 0], ["F", "4f", 0.2668, 0.2668, 0], ["F", "8j", 0.3212, 0.3212, 0.3702]], "relaxed_in": "r²SCAN+U (U = 1 eV on Np)", "starting_structure": "a calculated one from the Alexandria database"}, "ground_state": {"method": "r²SCAN+U", "program": "dft", "energy_above_hull_meV_per_atom": 51}, "notes_on_the_results": {"notes": ["The lowest orders that were compared lie within 1 meV per magnetic atom of each other, so in this method the crystal would order only below about 10 K, if at all, unless other pairs of spins couple more strongly.", "Another structure of this formula, one from the Materials Project in space group Cmcm, lies 51 meV per atom below the crystal.", "The magnetic order is undecided, since the lowest states are too close to rank with confidence. One of them has opposed spins and no net moment, and the values are for another.", "This is the lowest state found from six collinear starts. The gap depends on the order: in r²SCAN+U and on the same k-points, another state, with opposed spins and no net moment, has a gap that is 0.11 eV wider.", "The electrons with a U may settle in several states, and this is the lowest that a search found in this cell. A run that starts from free atoms' orbitals, with high parallel spins, ends instead in another insulating state. That lies 61 meV per atom above the lowest state that a search of the orbitals finds, with both on a starting guess that a learned potential had relaxed and DFT hadn't."]}}